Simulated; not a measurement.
{"formula": "PbUCl6", "space_group": "P-31c", "property": "effective masses", "method": {"name": "r²SCAN+U without spin–orbit coupling or phonons, as the bare bands' conductivity masses, averaged over each edge's carriers at 300 K", "program": "The DFT code and BoltzTraP2 26.3.1"}, "notes": ["A carrier's mass is the harmonic mean over directions.", "The distance to the next band is the least at one k-point, among the states within 0.1 eV of the edge.", "A density-of-states mass is that of one band with both spins which would hold as many carriers.", "Spin–orbit coupling splits a degenerate valence top, and can make the holes' density-of-states mass lighter.", "The moments are held in their order, which a real crystal may have lost at 300 K. Another order, even of nearly the same energy, can halve or double a heavy mass.", "These masses can depend strongly on the U, and with the same U two codes differed by a quarter in one of our tests. Real carriers in such a crystal may hop as small polarons, which are left out.", "In reality an actinide's 5f bands are much changed by spin–orbit coupling and by correlation, which are left out, so the figures for any edge that is made of them are only a rough guide.", "The remaining notes are on the crystal's structure and ground state.", "The ground state's moments on uranium are the spins alone, without the orbital moments that spin–orbit coupling brings. The real moments on uranium, and their order, may be quite different, or they may vanish.", "Without spin–orbit coupling, the gap in r²SCAN+U of a compound of Pb, Bi or Po can be far wider than the real one, as it is in PbTe and Bi₂Te₃.", "With spin–orbit coupling a gap in r²SCAN+U is usually too narrow, so it needn't be nearer the real one than the gap without.", "r²SCAN+U can choose the wrong magnetic order, or give one to a crystal that really has none."], "caution": "Some of these results are doubtful; see the notes after them.", "values": {"electron_mass_mₑ": 11, "electron_masses_by_direction_mₑ": {"in the ab plane": 14, "along c": 8.5}, "electron_density_of_states_mass_mₑ": 9.2, "effective_density_of_conduction_states_at_300_K_per_cm3": 7e+20, "conduction_bottom_at": "M", "distance_to_the_next_conduction_band_of_its_spin_eV": 0.0, "distance_to_the_conduction_bottom_of_the_other_spin_eV": 0.98, "hole_mass_mₑ": 6.3, "hole_masses_by_direction_mₑ": {"in the ab plane": 4.8, "along c": 16}, "hole_density_of_states_mass_mₑ": 4.5, "effective_density_of_valence_states_at_300_K_per_cm3": 2.4e+20, "valence_top_at": "A", "distance_to_the_next_valence_band_of_its_spin_eV": 0.0, "distance_to_the_valence_top_of_the_other_spin_eV": 0.75}, "structure": {"cell": {"a": 6.737, "c": 12.867}, "sites": [["Pb", "2b", 0, 0, 0], ["U", "2c", "1/3", "2/3", 0.25], ["Cl", "12i", 0.0089, 0.3554, 0.1301]], "relaxed_in": "r²SCAN+U (U = 1 eV on uranium)", "starting_structure": "a calculated one, made by putting other elements into a structure from the Materials Project or the Crystallography Open Database and relaxing it with the learned potential PET-OMat"}, "ground_state": {"method": "r²SCAN+U", "program": "dft", "energy_above_hull_meV_per_atom": 21, "magnetic_order": "ferromagnetic", "kind_of_order_is_decided_in_this_method": false}, "notes_on_the_results": {"notes": ["Two bands of one spin meet at the valence top, to within 5 meV.", "HSE06 puts the valence top at Γ, so the holes' masses may differ from these.", "The gap of these bands, 1.73 eV, is well under HSE06's, 3.05, so their edges may be other states than the real ones, or have other shapes.", "The remaining notes are on the crystal's structure and ground state.", "The magnetic order is undecided, since the lowest states are too close to rank with confidence.", "The gap depends on the order: in r²SCAN+U and on the same k-points, another state, with opposed spins and no net moment, has a gap that is 0.10 eV wider."], "on_the_method": {"known_error": "We have no test on magnets or on bands as narrow as its electrons' and holes', whose masses depend strongly on the functional and the U, and whose real carriers often hop as small polarons."}}, "run_times": {"this_property": ["r²SCAN+U single point with band energies, 4 runs (16 atoms, 75 k-points, spin-polarised): from 36 s (bands at 24 k-points) to 2.5 min (bands at 320 k-points) on 16 vCPUs, summing to 5.6 min.", "BoltzTraP2, band interpolation and Boltzmann transport (16 atoms, 8 bands, 88 irreducible k-points): 4 s on 4 vCPUs (AMD EPYC).", "Together these used 90 vCPU-minutes."]}}